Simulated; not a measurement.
{"formula": "Pt3CuZn6", "space_group": "P2_1/m", "property": "plasma frequency and Fermi velocity", "method": {"name": "r²SCAN", "program": "The DFT code and BoltzTraP2 26.3.1", "known_error": "In our tests on 28 metals, its plasma frequencies missed the measured ones by 13% in the median and were mostly too high, most of all in the magnets Fe and FeSn, at 1.7 and 2.6 times the measured."}, "notes": ["BoltzTraP2 interpolated the bands from 11632 irreducible k-points. The sums over the Fermi surface are at 300 K, without spin–orbit coupling. The plasma frequency is Drude's, unscreened. All electrons are taken to have one mean free path λ, which isn't calculated. Correlations that make electrons heavier are left out."], "values": {"plasma_frequency_eV": 5.78, "rms_fermi_velocity_1e5_m_per_s": 8.07, "resistivity_times_mean_free_path_1e-16_ohm_m2": 12.5, "lowest_plasma_frequency_eV": 4.35, "highest_plasma_frequency_eV": 7.42, "resistivity_times_mean_free_path_along_best_axis_1e-16_ohm_m2": 7.92, "resistivity_times_mean_free_path_along_worst_axis_1e-16_ohm_m2": 20.0}, "structure": {"cell": {"a": 7.167, "b": 4.406, "c": 9.319, "beta": 109.81}, "sites": [["Pt", "2e", 0.0796, 0.25, 0.2261], ["Pt", "2e", 0.3039, 0.25, 0.0254], ["Pt", "2e", 0.6782, 0.25, 0.6223], ["Cu", "2e", 0.8958, 0.25, 0.4329], ["Zn", "2e", 0.0852, 0.25, 0.7194], ["Zn", "2e", 0.2797, 0.25, 0.5256], ["Zn", "2e", 0.489, 0.25, 0.3284], ["Zn", "2e", 0.5016, 0.25, 0.8329], ["Zn", "2e", 0.6992, 0.25, 0.1379], ["Zn", "2e", 0.899, 0.25, 0.9262]], "relaxed_in": "r²SCAN", "starting_structure": "a calculated one from the Alexandria database"}, "ground_state": {"method": "r²SCAN", "program": "dft", "energy_above_hull_meV_per_atom": 52, "magnetic_order": "none"}, "notes_on_the_results": {"notes": ["The plasma frequency is 7.42 eV along b, 5.13 at 15° from [101] and 4.35 along [10−1], with a root mean square of 5.78. On their own k-mesh, these sums have 0.27 states per eV and atom at the Fermi level.", "The resistivity times λ is 7.92 × 10⁻¹⁶ Ω m² along b, 15.6 at 14° from [101] and 20.0 along [10−1], with a harmonic mean of 12.5."]}, "run_times": {"this_property": ["r²SCAN single point with band energies, 32 runs (20 atoms, 168 k-points): from 13 s (bands at 80 k-points) to 3.3 min (bands at 727 k-points) on 16 vCPUs, summing to 52 min.", "BoltzTraP2, band interpolation and Boltzmann transport, 4 runs (20 atoms): from 6 s (12 bands, 198 irreducible k-points) to 20 s (13 bands, 1,492 irreducible k-points) on 4 vCPUs (Intel Xeon), summing to 42 s.", "BoltzTraP2, band interpolation and Boltzmann transport, 2 runs (20 atoms): 51 s (12 bands, 4,139 irreducible k-points) and 6.8 min (13 bands, 11,632 irreducible k-points) on 32 vCPUs.", "Together these used 18 vCPU-hours."]}}